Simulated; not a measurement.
{"formula": "Ca5Al6O14", "space_group": "Cmc2_1", "property": "large polarons", "method": {"name": "r²SCAN, by Fröhlich's model and Feynman's solution of it, from the band masses, the Born charges and the vibrations at Γ", "program": "dft", "known_error": "In our tests on six simple semiconductors and halides, the electrons' coupling lay within 20% of the value that follows from measurements in five (listed by Devreese, arXiv:cond-mat/0004497) and was half of it in CuCl (whose measured phonon we took from memory), and holes, edges of d or f bands and compounds of Pb, Bi or Po weren't tested."}, "notes": ["Masses are in electron masses, at the polar phonons' energy from each band edge, and α is the Fröhlich coupling. The model leaves out short-range forces, which can trap a carrier whatever its α.", "Here k is in the reciprocal vectors of the cell that is given.", "The remaining notes are on the crystal's structure and ground state.", "The gap in r²SCAN is typically 20 to 30% too narrow, by our tests."], "caution": "Some of these results are doubtful; see the notes after them.", "structure": {"cell": {"a": 11.264, "b": 10.977, "c": 10.283}, "sites": [["Ca", "4a", 0, 0.0245, 0], ["Ca", "8b", 0.1416, 0.3182, 0.0423], ["Ca", "8b", 0.1586, 0.3936, 0.4917], ["Al", "4a", 0, 0.201, 0.3019], ["Al", "4a", 0, 0.4988, 0.7785], ["Al", "8b", 0.1435, 0.1459, 0.7325], ["Al", "8b", 0.2442, 0.0985, 0.2657], ["O", "4a", 0, 0.1272, 0.6737], ["O", "4a", 0, 0.1987, 0.1329], ["O", "4a", 0, 0.3544, 0.3528], ["O", "4a", 0, 0.4929, 0.1093], ["O", "8b", 0.1271, 0.4358, 0.8562], ["O", "8b", 0.1263, 0.1317, 0.3703], ["O", "8b", 0.1593, 0.1488, 0.9015], ["O", "8b", 0.2152, 0.2767, 0.6656], ["O", "8b", 0.2261, 0.0249, 0.6566]], "relaxed_in": "r²SCAN", "starting_structure": "a measured one from the Crystallography Open Database"}, "values": {"electron_frohlich_coupling": 2.48, "electron_polaron_binding_meV": 157, "electron_polaron_mass_m_e": 0.74, "hole_frohlich_coupling": 13.6, "hole_polaron_binding_meV": null, "hole_polaron_mass_m_e": null, "mean_longitudinal_polar_phonon_meV": 61}, "ground_state": {"method": "r²SCAN", "program": "dft", "energy_above_hull_meV_per_atom": 0, "magnetic_order": "none"}, "notes_on_the_results": {"notes": ["ε∞ is 2.92 and ε₀ is 9.58, and 1/ε∞ − 1/ε₀, as a mean over directions, is 0.236. The longitudinal polar modes that screen most lie between 21 and 111 meV. One mean stands for them only roughly.", "Electrons, at Γ: the conductivity mass is 0.45, and α uses ⟨√m⟩² = 0.45. Summed over the polar modes, α is 2.48, and with a mean phonon of 61 meV the length √(ħ/2mω) is 11.8 Å. The polaron is bound by 157 meV, and its mass is 0.74.", "Holes, at the zone-boundary point k = (1, 0, 0): the conductivity mass is 12, and α uses ⟨√m⟩² = 13. Summed over the polar modes, α is 13.62, and with a mean phonon of 61 meV the length √(ħ/2mω) is 2.2 Å. The polaron is bound by 1370 meV, and its mass is 7000. The polaron's binding and mass count as no value, since so strongly coupled a carrier may well trap itself and hop, which a large polaron's model doesn't describe."]}, "run_times": {"this_property": ["r²SCAN DFPT Γ-point phonons, permittivity and Born charges with their ground state (50 atoms, 16 k-points, 64-point k-mesh for the field's response in a reduced basis): 28 min on 16 vCPUs (AMD EPYC).", "r²SCAN single point with band energies, 2 runs (50 atoms, 16 k-points, bands at 56 k-points): 55 to 95 s each on 16 vCPUs.", "Together these used 8.1 vCPU-hours."]}}